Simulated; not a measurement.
{"formula": "RbSr(CO3)F", "space_group": "P-6m2", "property": "large polarons", "method": {"name": "r²SCAN, by Fröhlich's model and Feynman's solution of it, from the band masses, the Born charges and the vibrations at Γ", "program": "dft", "known_error": "In our tests on six simple semiconductors and halides, the electrons' coupling lay within 20% of the value that follows from measurements in five (listed by Devreese, arXiv:cond-mat/0004497) and was half of it in CuCl (whose measured phonon we took from memory), and holes, edges of d or f bands and compounds of Pb, Bi or Po weren't tested."}, "notes": ["Masses are in electron masses, at the polar phonons' energy from each band edge, and α is the Fröhlich coupling. The model leaves out short-range forces, which can trap a carrier whatever its α.", "The remaining notes are on the crystal's structure and ground state.", "The gap in r²SCAN is typically 20 to 30% too narrow, by our tests."], "values": {"electron_frohlich_coupling": 4.33, "electron_polaron_binding_meV": 176, "electron_polaron_mass_m_e": 1.7, "hole_frohlich_coupling": 9.68, "hole_polaron_binding_meV": null, "hole_polaron_mass_m_e": null, "mean_longitudinal_polar_phonon_meV": 38}, "structure": {"cell": {"a": 5.291, "c": 4.794}, "sites": [["Rb", "1a", 0, 0, 0], ["Sr", "1d", "1/3", "2/3", 0.5], ["C", "1f", "2/3", "1/3", 0.5], ["O", "3k", 0.8073, 0.1927, 0.5], ["F", "1c", "1/3", "2/3", 0]], "relaxed_in": "r²SCAN", "starting_structure": "a measured one from the Crystallography Open Database"}, "ground_state": {"method": "r²SCAN", "program": "dft", "energy_above_hull_meV_per_atom": 0, "magnetic_order": "none"}, "notes_on_the_results": {"notes": ["ε∞ is 2.31 and ε₀ is 6.89, and 1/ε∞ − 1/ε₀, as a mean over directions, is 0.287. The longitudinal polar modes that screen most lie between 18 and 182 meV. One mean stands for them only roughly.", "Electrons, at Γ: the conductivity mass is 0.57, and α uses ⟨√m⟩² = 0.57. Summed over the polar modes, α is 4.33, and with a mean phonon of 38 meV the length √(ħ/2mω) is 13.2 Å. The polaron is bound by 176 meV, and its mass is 1.7.", "Holes, at A: the conductivity mass is 2.2, and α uses ⟨√m⟩² = 2.8. Summed over the polar modes, α is 9.68, and with a mean phonon of 37 meV the length √(ħ/2mω) is 6.0 Å. The polaron is bound by 479 meV, and its mass is 1200. With the band's anisotropy, the coupling is taken to add to the polaron's mass as α = 13.93 would in a round band. By direction and band, the masses run from about 1.4 to 33 or more, so one mass stands for them only roughly. The polaron's binding and mass count as no value, since so strongly coupled a carrier may well trap itself and hop, which a large polaron's model doesn't describe."]}, "run_times": {"this_property": ["r²SCAN DFPT Γ-point phonons, permittivity and Born charges with their ground state (7 atoms, 5×5×5 k-mesh, further k-points of its own for the field's response): 26 s on 4 vCPUs (AMD EPYC).", "r²SCAN single point with band energies, 2 runs (7 atoms, 5×5×5 k-mesh, bands at 42 k-points): 8 to 9 s each on 4 vCPUs (AMD EPYC).", "Together these used 2.9 vCPU-minutes."]}}